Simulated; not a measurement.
{"formula": "Sr6Sc2Al4O15", "space_group": "C2", "property": "point defect", "of": {"defect": "Sr vacancy", "site": ["Sr", "4c", 0.1621, 0.5464, 0.9722]}, "method": {"name": "HSE06 supercell at one k-point, with the atoms held where r²SCAN left them after a search in PBEsol, and corrected for its size", "program": "VASP 6.6.1, with our DFT code for the band gap and the permittivities, and pydefect 0.10.1 for the correction"}, "notes": ["At a charge of 0 or above, the vacancy's holes can bond the anions around it in many ways. So further starting structures brought those anions together, or moved one towards the empty site. The most promising new structures, if any, were also relaxed in r²SCAN, and count where it finds them clearly lower. A still lower one isn't ruled out.", "Only the nearest neighbours are listed, so longer bonds may be left out.", "The remaining notes are on the crystal's structure and ground state.", "The gap in r²SCAN is typically 20 to 30% too narrow, by our tests."], "caution": "Some of these results are doubtful; see the notes after them.", "structure": {"cell": {"a": 17.215, "b": 5.626, "c": 7.559, "beta": 91.33}, "sites": [["Sr", "2a", 0, 0, 0], ["Sr", "2b", 0, 0.9401, 0.5], ["Sr", "4c", 0.1621, 0.5464, 0.9722], ["Sr", "4c", 0.1736, 0.5268, 0.4983], ["Sc", "4c", 0.1583, 0.0263, 0.2489], ["Al", "4c", 0.0153, 0.5007, 0.2283], ["Al", "4c", 0.1923, 0.0352, 0.7552], ["O", "2a", 0, 0.4846, 0], ["O", "4c", 0.0549, 0.2225, 0.2779], ["O", "4c", 0.0707, 0.6064, 0.6894], ["O", "4c", 0.0874, 0.7222, 0.2537], ["O", "4c", 0.1401, 0.03, 0.9535], ["O", "4c", 0.1616, 0.0296, 0.5303], ["O", "4c", 0.2383, 0.3012, 0.2278], ["O", "4c", 0.2472, 0.3006, 0.7664]], "relaxed_in": "r²SCAN", "starting_structure": "a guess, made by putting other elements into another crystal's structure, and relaxing or resizing it with learned potentials"}, "values": {"host_band_gap_eV": 5.78, "stable_charges": [2, 0, -2], "transition_levels": [{"charges": "+2/0", "above_valence_band_eV": 0.63, "below_conduction_band_eV": 5.15}, {"charges": "0/-2", "above_valence_band_eV": 1.2, "below_conduction_band_eV": 4.57}]}, "ground_state": {"method": "r²SCAN", "program": "our DFT code", "energy_above_hull_meV_per_atom": 0, "magnetic_order": "none"}, "notes_on_the_results": {"notes": ["Charges from +2 to −2 were calculated, in a supercell of 108 atoms whose images lie 11.7 Å apart. There, at one mean-value k-point, away from Γ, VASP relaxed 61 defect structures with PBEsol, and then, with r²SCAN, the best at each charge that the defect held. A relaxation stops, often at its first step in the second functional, once it is predicted to gain under 4 meV more in the first or 8 meV in the second, and that gain is counted. One that runs out of steps may have up to 50 meV left. The size correction (after Kumagai and Oba) uses a static permittivity of 13.2 to 18.2 by axis. Of three sites it is on the one that is lowest at a charge of −2, by 0.18 and 0.61 eV in PBEsol. Its other charges were started only there, and on another site its levels may differ. Of the four sites that Sr has, only three were calculated.", "VASP then ran HSE06 on five of the defect's structures and on the perfect cell, with the atoms held. Those are the states that were stable in r²SCAN or might become so, and the hybrid hasn't tested any other charge. The valence-band top is the perfect cell's highest level, moved by r²SCAN's step from its k-point to the true top, and the gap of 5.8 eV is HSE06's by our DFT code.", "As the Fermi level rises through the gap, the defect's charge goes from +2 to 0, then −2. (+2/0) lies 0.63 eV above the valence-band top and 5.15 eV below the conduction-band bottom. It takes more than one electron at once (negative U), and there the charge +1 lies 0.35 eV higher. (0/−2) lies 1.20 eV above the valence-band top and 4.57 eV below the conduction-band bottom. It takes more than one electron at once (negative U), and there the charge −1 lies 0.38 eV higher.", "Counting from the valence-band top, the study from r²SCAN's energies, in the same gap, has (+2/0) at 0.54 eV; (0/−2) at 1.11 eV.", "At a charge of −2, its 9 nearest O (at first 2.57 to 2.93 Å away) move by 0.1 to 0.3 Å outwards. At a charge of 0, one O atom nearby moves 1.5 Å towards the site, and then has 2 Al at 1.78 to 1.83 Å and 1 Sr at 2.58 Å, while 2 other O atoms move 0.8 Å, and two O have formed a bond of 1.53 Å. At a charge of +2, one O atom nearby moves 1.5 Å, and then has 1 O at 1.50 Å, while 2 other O atoms move 0.9 to 1.5 Å towards the site, and 4 atoms have between them formed 2 O–O bonds of 1.52 Å.", "At a charge of +1, HSE06 leaves a force of 1.0 eV/Å, net of any in the perfect cell, on an atom of a localised state that misses being stable by 0.35 eV, so that state might gain up to some tenths of an eV by relaxing.", "In the study in r²SCAN, the last hole at a charge of +2 is bound hardly more deeply, if at all, than one that traps itself in the perfect crystal, which gains 0.85 eV with its self-interaction avoided. So it may belong or pass to the host, and that charge may not be stable. HSE06 often makes so wide a gap too narrow, by a few tenths of an eV or, in the widest, by over 2 eV, so levels may lie further from one edge or both than is given, and one just inside the true gap may be missed."], "on_the_method": {"known_error": "This sort of defect wasn't checked systematically, but donors' levels deeper than 0.1 eV were 0.3 eV from measured ones on average, and anion vacancies' 0.5 eV."}}, "run_times": {"this_property": ["Our DFT code, r²SCAN single point (27 atoms, 24 k-points): 25 s on 4 vCPUs (Intel Xeon).", "Our DFT code, HSE06 single point with band energies (27 atoms, 15 k-points, bands at 2 k-points): 97 s on 16 vCPUs (Intel Xeon).", "Our DFT code, r²SCAN single point with band energies (27 atoms, 50 k-points, bands at 4 k-points): 13 s on 16 vCPUs (Intel Xeon).", "Our DFT code, r²SCAN DFPT Γ-point phonons, permittivity and Born charges with their ground state (27 atoms, 24 k-points, further k-points of its own for the field's response): 82 s on 16 vCPUs (Intel Xeon).", "pydefect, finite-size charge corrections, 42 runs: 2 to 4 s each on 4 vCPUs, summing to 1.8 min.", "Its runs, timed or not, include those on the perfect crystal, and the semilocal search for the defect's structures."]}}